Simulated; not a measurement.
{"formula": "MgHgO2", "space_group": "C2/c", "property": "Bader charges", "method": {"name": "r²SCAN, with Bader's analysis of the density", "program": "our DFT code", "known_error": "In our tests on over 100 crystals, our DFT code's and VASP's mean charges of an element differed by 0.01 e in the median, and by about 0.3 e at most, in perchlorates, where our DFT code's match a calculation with all the electrons."}, "notes": ["A Bader charge is not an oxidation state: in a salt it's usually smaller, and in an alloy it also counts how the atoms share the space.", "Our own script averages the atoms' charges, and gives any maximum of the density on a bond between two like atoms of a non-metal or metalloid to those atoms.", "The values leave out spin–orbit coupling.", "The remaining notes are on the crystal's structure and ground state.", "The gap in r²SCAN is typically 20 to 30% too narrow, by our tests."], "structure": {"cell": {"a": 12.471, "b": 3.141, "c": 5.713, "beta": 111.36}, "sites": [["Mg", "4c", 0.25, 0.25, 0], ["Hg", "4a", 0, 0, 0], ["O", "8f", 0.1598, 0.2361, 0.5985]], "relaxed_in": "r²SCAN", "starting_structure": "a calculated one from the Alexandria database"}, "values": {"mean_charges_e": {"Mg": 1.76, "Hg": 0.83, "O": -1.3}, "mean_basin_volumes_Å3": {"Mg": 4.8, "Hg": 19.1, "O": 14.1}}, "ground_state": {"method": "r²SCAN", "program": "our DFT code", "energy_above_hull_meV_per_atom": 48, "magnetic_order": "none"}, "notes_on_the_results": {"notes": ["The remaining notes are on the crystal's structure and ground state.", "The crystal lies 48 meV per atom above another structure of this formula, one built by analogy with a form of CaHgO₂, in space group R-3m."]}, "run_times": {"this_property": ["Our DFT code, r²SCAN single point with Bader charges (8 atoms, 384 k-points): 10 s on 4 vCPUs (AMD EPYC)."]}}